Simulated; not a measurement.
{"material": "La(001) on BAs(110) (zinc blende structure)", "family": "metal films on ceramics with which they would react", "design": {"metal": "La(001)", "substrate": "BAs(110)"}, "interface": "La(001) on BAs(110) (zinc blende structure)", "metal_structure": "fcc", "model": "A clean film on a clean face, at 0 K. It is strained to a common cell with at least six of its atoms to a layer, and never to a smaller one or a multiple of that, even where the two lattices match, so it usually meets the face at many different sites. The work of adhesion is the work to part them, or twice the metal's surface energy if that is less. The contact angle follows from it by the Young–Dupré equation.", "method": "r²SCAN+rVV10 with PAW at 450 eV, in the DFT code. The learned potential PET-MAD searched for the face's reconstruction and the film's placing, and DFT relaxed the lowest that it found, with the ceramic's lower half held and the film's outer layers rigid. There is no dipole correction. Each material's crystal and surface energy, and an insulator's band edges, were calculated once beforehand, and aren't among this design's timed runs.", "check_against_measurements": {"summary": "This method failed its check. On 45 pairs that would react, changes in the work of adhesion were 1.3 J/m² from those of liquid drops, mostly read at second hand, where 0.45 was allowed and predicting none gives 0.94. Under half of the large changes had the right sign. The drops' works were divided by 0.78, for temperature. A real drop lies on the products of its reaction, while this film lies on the unreacted crystal. The angle was not scored, and the height and any barrier are unchecked.", "properties": {}}, "caution": "Some of these results are doubtful; see the notes after them.", "work_of_adhesion_J_per_m2": 1.68, "work_to_part_J_per_m2": 2.39, "work_to_part_before_sides_relax_J_per_m2": 3.57, "work_to_part_by_PET_MAD_J_per_m2": 1.96, "given_back_as_sides_relax_J_per_m2": {"film": 0.23, "ceramic": 0.94}, "contact_angle_degrees": 0, "metal_surface_energy_J_per_m2": 0.84, "ceramic_surface_energy_mean_of_both_faces_J_per_m2": 1.72, "first_layer_above_highest_ceramic_atom_angstrom": 2.1, "first_layer_to_nearest_ceramic_atom": {"La–As": {"least_angstrom": 2.93, "mean_angstrom": 2.99, "film_atoms": 6, "film_atoms_near_the_least": 6, "near_means_within_angstrom": 0.35}, "La–B": {"least_angstrom": 2.52, "mean_angstrom": 2.72, "film_atoms": 6, "film_atoms_near_the_least": 5, "near_means_within_angstrom": 0.35}}, "in_the_top_angstrom_of_a_cell_of_the_bare_face": "1 As and 1 B", "area_angstrom2": 80.6, "film_principal_strains": [0.0206, -0.0378], "angle_as_laid_between_film_shortest_in_plane_bond_and_face_shortest_repeat_degrees": 25.2, "k_mesh": [3, 3, 1], "electron_barrier_with_HSE06_edges_eV": 1.43, "ceramic_HSE06_gap_on_its_mesh_eV": 1.84, "barrier_range_over_the_middle_atoms_eV": 0.18, "barrier_definition": "The bulk's HSE06 conduction edge, lined up on the electrostatic potential at the slab's middle atoms, less the slab's r²SCAN+rVV10 Fermi level. The range is the span of those atoms' line-ups. That span is between single sites of a thin, relaxed slab, and isn't the mean's error. In 173 test designs the innermost atoms alone moved the mean by at most about 0.25 eV.", "bulk_HSE06_and_r2SCAN_edges_seconds_on_16_CPUs": 22, "structure_relaxed_by_PET_MAD": {"cell_angstrom": [[-6.752, 4.775, 0.0], [-3.376, -9.549, 0.0], [0.0, 0.0, 28.505]], "elements": ["As", "As", "As", "As", "As", "B", "B", "B", "B", "B", "As", "As", "As", "As", "As", "B", "B", "B", "B", "B", "As", "As", "As", "As", "As", "B", "B", "B", "B", "B", "As", "As", "As", "As", "As", "B", "B", "B", "B", "B", "As", "As", "As", "As", "As", "B", "B", "B", "B", "B", "La", "La", "La", "La", "La", "La", "La", "La", "La", "La", "La", "La", "La", "La", "La", "La", "La", "La", "La", "La", "La", "La", "La", "La"], "positions_angstrom": [[-3.374, -0.196, 5.5], [-6.75, -4.97, 5.5], [-6.75, 4.579, 5.5], [-3.374, -4.97, 5.5], [-6.75, -0.196, 5.5], [-5.061, -5.93, 6.238], [-5.061, -1.156, 6.238], [-8.438, -1.156, 6.238], [-1.685, -1.156, 6.238], [-8.438, -5.93, 6.238], [-6.751, -3.533, 7.475], [-6.751, 1.242, 7.475], [-3.375, -3.533, 7.475], [-3.375, 1.242, 7.475], [-3.375, -8.307, 7.475], [-5.063, -2.37, 7.365], [-5.063, 2.405, 7.365], [-1.687, -2.37, 7.365], [-5.063, -7.144, 7.365], [-8.439, -2.37, 7.365], [-5.064, -1.194, 9.118], [-5.064, 3.581, 9.118], [-1.688, -1.194, 9.118], [-5.064, -5.968, 9.118], [-8.44, -1.194, 9.118], [-6.752, -4.775, 9.118], [-6.752, -0.0, 9.118], [-3.376, -4.775, 9.118], [-3.376, -0.0, 9.118], [0.0, 0.0, 9.118], [-6.753, -3.61, 10.902], [-6.769, 1.186, 10.809], [-3.373, -3.598, 10.844], [-3.354, 1.215, 10.843], [-3.378, -8.326, 10.774], [-5.041, -2.414, 10.826], [-5.069, 2.343, 10.78], [-1.708, -2.403, 10.82], [-5.052, -7.143, 10.814], [-8.443, -2.409, 10.811], [-4.976, -1.129, 12.482], [-5.15, 3.499, 12.49], [-1.697, -1.158, 12.529], [-5.028, -6.008, 12.607], [-8.485, -1.243, 12.571], [-6.813, -4.896, 12.588], [-6.745, -0.15, 12.345], [-3.37, -4.723, 12.535], [-3.339, 0.153, 12.58], [-6.753, 4.713, 12.273], [-6.514, -2.799, 14.356], [-10.13, -0.502, 15.207], [-10.124, -4.094, 14.667], [-6.925, -6.934, 14.829], [-13.462, -5.756, 15.112], [-7.141, 1.382, 14.315], [-5.092, 0.303, 17.6], [-10.899, 1.554, 17.709], [-8.26, -1.452, 17.553], [-7.39, -5.012, 17.589], [-11.565, -3.284, 17.523], [-10.661, -6.977, 17.438], [-6.145, -2.47, 20.39], [-11.21, -0.879, 20.39], [-9.522, -4.062, 20.39], [-7.834, -7.245, 20.39], [-12.898, -5.653, 20.39], [-7.834, 0.713, 20.39], [-5.301, -0.083, 23.005], [-10.366, 1.508, 23.005], [-8.678, -1.675, 23.005], [-6.99, -4.858, 23.005], [-12.054, -3.266, 23.005], [-10.366, -6.449, 23.005]]}, "structure_relaxed_by_DFT": {"cell_angstrom": [[-6.752, 4.775, 0.0], [-3.376, -9.549, 0.0], [0.0, 0.0, 28.505]], "elements": ["As", "As", "As", "As", "As", "B", "B", "B", "B", "B", "As", "As", "As", "As", "As", "B", "B", "B", "B", "B", "As", "As", "As", "As", "As", "B", "B", "B", "B", "B", "As", "As", "As", "As", "As", "B", "B", "B", "B", "B", "As", "As", "As", "As", "As", "B", "B", "B", "B", "B", "La", "La", "La", "La", "La", "La", "La", "La", "La", "La", "La", "La", "La", "La", "La", "La", "La", "La", "La", "La", "La", "La", "La", "La"], "positions_angstrom": [[-3.374, -0.196, 5.5], [-6.75, -4.97, 5.5], [-6.75, 4.579, 5.5], [-3.374, -4.97, 5.5], [-6.75, -0.196, 5.5], [-5.061, -5.93, 6.238], [-5.061, -1.156, 6.238], [-8.438, -1.156, 6.238], [-1.685, -1.156, 6.238], [-8.438, -5.93, 6.238], [-6.751, -3.533, 7.475], [-6.751, 1.242, 7.475], [-3.375, -3.533, 7.475], [-3.375, 1.242, 7.475], [-3.375, -8.307, 7.475], [-5.063, -2.37, 7.365], [-5.063, 2.405, 7.365], [-1.687, -2.37, 7.365], [-5.063, -7.144, 7.365], [-8.439, -2.37, 7.365], [-5.064, -1.194, 9.118], [-5.064, 3.581, 9.118], [-1.688, -1.194, 9.118], [-5.064, -5.968, 9.118], [-8.44, -1.194, 9.118], [-6.752, -4.775, 9.118], [-6.752, 0.0, 9.118], [-3.376, -4.775, 9.118], [-3.376, 0.0, 9.118], [0.0, 0.0, 9.118], [-6.763, -3.61, 10.87], [-6.763, 1.159, 10.827], [-3.359, -3.614, 10.866], [-3.372, 1.22, 10.828], [-3.389, -8.308, 10.766], [-5.04, -2.425, 10.813], [-5.09, 2.342, 10.754], [-1.691, -2.397, 10.832], [-5.069, -7.137, 10.789], [-8.437, -2.405, 10.776], [-4.962, -1.157, 12.458], [-5.176, 3.546, 12.396], [-1.689, -1.083, 12.5], [-5.09, -5.98, 12.526], [-8.445, -1.347, 12.57], [-6.854, -4.847, 12.581], [-6.707, -0.146, 12.433], [-3.359, -4.768, 12.594], [-3.359, 0.134, 12.558], [-6.76, 4.832, 12.346], [-6.299, -2.896, 14.396], [-10.338, -1.21, 15.086], [-9.747, -4.641, 14.832], [-7.024, -7.239, 14.572], [-13.431, -5.75, 15.074], [-7.921, 1.214, 14.216], [-5.34, -0.197, 17.631], [-10.281, 1.406, 17.755], [-8.574, -1.66, 17.837], [-6.945, -4.897, 17.701], [-12.021, -3.416, 17.76], [-10.218, -6.654, 17.706], [-6.071, -2.582, 20.254], [-11.136, -0.991, 20.254], [-9.448, -4.174, 20.254], [-7.76, -7.357, 20.254], [-12.824, -5.765, 20.254], [-7.76, 0.601, 20.254], [-5.227, -0.195, 22.869], [-10.292, 1.397, 22.869], [-8.604, -1.786, 22.869], [-6.916, -4.969, 22.869], [-11.98, -3.378, 22.869], [-10.292, -6.561, 22.869]]}, "work_of_adhesion_is_capped": "The calculated work to part is larger than the metal's own work of cohesion, so the work of adhesion is the latter. The work to part is the interface's, and a margin of under about 0.1 J/m² doesn't settle which would break first.", "notes_on_the_results": {"warnings": ["The first layer's atoms have moved sideways against one another by 0.6 Å in rms, so that layer has turned or rearranged under the rest of the film, and the results are for that structure. In PET-MAD this placing takes 1.96 J/m² to part, against a median of 1.93 for all 16.", "By PET-MAD's energies of known phases, these two would react, by 1.30 eV an atom. This is their contact before any new phase has grown."]}, "run_times": ["search of a film's placings with PET-MAD (74 atoms): 122 s on 16 vCPUs (AMD EPYC).", "r²SCAN+rVV10 relaxation of a slab, 5 runs (24 to 74 atoms): 38 to 511 s each on 16 vCPUs (AMD EPYC, Intel Xeon).", "r²SCAN+rVV10 levels of a slab (74 atoms): 30 s on 16 vCPUs (AMD EPYC)."]}